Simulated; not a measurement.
{"series": "A free film of wurtzite (P6₃mc) GaN with (10-10) faces, 6 layers of cations thick, in a 2×1 cell, at its crystal's own lattice, bare, doped with 1 × (a dopant's neutral group) in the cell", "what_changes": "the dopant", "about": "These values are gathered from the members' own records, and the series may have further members that aren't given here. A pair of members is compared in the methods that have both. The methods disagree on it if two put it in opposite orders, each by more than any stated margin, and it's otherwise too close to tell if one is within that margin. Signs are counted likewise. A percentage is null where the mean size is within the margin. Agreement between methods doesn't show that they're right.", "quantities": [{"quantity": "the segregation energy from the middle to the top layer, in eV for each atom of the first-named dopant", "methods_and_checks": ["Single points, in VASP unless another code is named, on r²SCAN+rVV10 structures that the learned potential PET-MAD searched, at 0 K with static nuclei. One-shot HSE06 is HSE06's energy and levels on r²SCAN+rVV10's orbitals, without self-consistency. Each member is in the lowest form that was found to keep its phase and its dopants' depth, and their sites in those needn't be alike. r²SCAN+rVV10's segregation energies, against 4 estimated from annealed surfaces (Y in ZrO2 and Al2O3, Ca in MgO and Mg in Al2O3): 143% off on average (our mark is 50%), and 3 are too large in size; 4 of 4 have the right sign. This missed our marks. Their trends across dopants, and the solution energies, are unchecked. A search with twice the effort, from another seed, found a lower form, by over 0.05 eV a cell, in 3 of 35 of the dopants' depths that keep their phase. The largest gain was 1.05 eV a cell, or 70% of their mean solution energy."], "members": [{"member": "1 Al for Ga", "r²SCAN+rVV10": -0.105, "r²SCAN": -0.091, "PBEsol": -0.075, "LDA": -0.096, "one-shot HSE06": -0.078}, {"member": "1 In for Ga", "r²SCAN+rVV10": -0.25, "r²SCAN": -0.246, "PBEsol": -0.207, "LDA": -0.178, "one-shot HSE06": -0.176}, {"member": "1 Sc for Ga", "r²SCAN+rVV10": -0.416, "r²SCAN": -0.384, "PBEsol": -0.334, "LDA": -0.325, "one-shot HSE06": -0.302}, {"member": "1 Y for Ga", "r²SCAN+rVV10": -1.246, "r²SCAN": -1.213, "PBEsol": -1.057, "LDA": -1.036, "one-shot HSE06": -1.125}], "agreement": {"margin": 0.03, "all methods": {"on_each_member's_sign": {"agree": 4, "disagree": 0}, "on_each_pair's_order": {"agree": 6, "disagree": 0}}, "r²SCAN against r²SCAN+rVV10": {"on_each_member's_sign": {"agree": 4, "disagree": 0}, "on_each_pair's_order": {"agree": 6, "disagree": 0}, "mean_difference": 0.0207, "mean_absolute_difference_as_percent_of_the_mean_size": 4.1, "mean_absolute_difference_in_changes_between_members_as_percent_of_their_mean_size": 2.9}, "PBEsol against r²SCAN+rVV10": {"on_each_member's_sign": {"agree": 4, "disagree": 0}, "on_each_pair's_order": {"agree": 6, "disagree": 0}, "mean_difference": 0.086, "mean_absolute_difference_as_percent_of_the_mean_size": 17.1, "mean_absolute_difference_in_changes_between_members_as_percent_of_their_mean_size": 14.4}, "LDA against r²SCAN+rVV10": {"on_each_member's_sign": {"agree": 4, "disagree": 0}, "on_each_pair's_order": {"agree": 6, "disagree": 0}, "mean_difference": 0.0955, "mean_absolute_difference_as_percent_of_the_mean_size": 18.9, "mean_absolute_difference_in_changes_between_members_as_percent_of_their_mean_size": 17.3}, "one-shot HSE06 against r²SCAN+rVV10": {"on_each_member's_sign": {"agree": 4, "disagree": 0}, "on_each_pair's_order": {"agree": 6, "disagree": 0}, "mean_difference": 0.084, "mean_absolute_difference_as_percent_of_the_mean_size": 16.7, "mean_absolute_difference_in_changes_between_members_as_percent_of_their_mean_size": 9.0}}}, {"quantity": "the segregation energy from the middle to the second layer, in eV for each atom of the first-named dopant", "methods_and_checks": ["Single points, in VASP unless another code is named, on r²SCAN+rVV10 structures that the learned potential PET-MAD searched, at 0 K with static nuclei. One-shot HSE06 is HSE06's energy and levels on r²SCAN+rVV10's orbitals, without self-consistency. Each member is in the lowest form that was found to keep its phase and its dopants' depth, and their sites in those needn't be alike. r²SCAN+rVV10's segregation energies, against 4 estimated from annealed surfaces (Y in ZrO2 and Al2O3, Ca in MgO and Mg in Al2O3): 143% off on average (our mark is 50%), and 3 are too large in size; 4 of 4 have the right sign. This missed our marks. Their trends across dopants, and the solution energies, are unchecked. A search with twice the effort, from another seed, found a lower form, by over 0.05 eV a cell, in 3 of 35 of the dopants' depths that keep their phase. The largest gain was 1.05 eV a cell, or 70% of their mean solution energy."], "members": [{"member": "1 Al for Ga", "r²SCAN+rVV10": 0.0, "r²SCAN": 0.002, "PBEsol": 0.004, "LDA": 0.0, "one-shot HSE06": 0.001}, {"member": "1 In for Ga", "r²SCAN+rVV10": -0.082, "r²SCAN": -0.084, "PBEsol": -0.085, "LDA": -0.088, "one-shot HSE06": -0.079}, {"member": "1 Sc for Ga", "r²SCAN+rVV10": -0.038, "r²SCAN": -0.035, "PBEsol": -0.031, "LDA": -0.043, "one-shot HSE06": -0.028}, {"member": "1 Y for Ga", "r²SCAN+rVV10": -0.234, "r²SCAN": -0.235, "PBEsol": -0.209, "LDA": -0.227, "one-shot HSE06": -0.21}], "agreement": {"margin": 0.03, "all methods": {"on_each_member's_sign": {"agree": 2, "disagree": 0, "too_close_to_tell": 2}, "on_each_pair's_order": {"agree": 5, "disagree": 0, "too_close_to_tell": 1}}, "r²SCAN against r²SCAN+rVV10": {"on_each_member's_sign": {"agree": 3, "disagree": 0, "too_close_to_tell": 1}, "on_each_pair's_order": {"agree": 6, "disagree": 0}, "mean_difference": 0.0005, "mean_absolute_difference_as_percent_of_the_mean_size": 2.3, "mean_absolute_difference_in_changes_between_members_as_percent_of_their_mean_size": 2.4}, "PBEsol against r²SCAN+rVV10": {"on_each_member's_sign": {"agree": 3, "disagree": 0, "too_close_to_tell": 1}, "on_each_pair's_order": {"agree": 6, "disagree": 0}, "mean_difference": 0.00825, "mean_absolute_difference_as_percent_of_the_mean_size": 11.0, "mean_absolute_difference_in_changes_between_members_as_percent_of_their_mean_size": 11.7}, "LDA against r²SCAN+rVV10": {"on_each_member's_sign": {"agree": 3, "disagree": 0, "too_close_to_tell": 1}, "on_each_pair's_order": {"agree": 6, "disagree": 0}, "mean_difference": -0.001, "mean_absolute_difference_as_percent_of_the_mean_size": 5.1, "mean_absolute_difference_in_changes_between_members_as_percent_of_their_mean_size": 5.9}, "one-shot HSE06 against r²SCAN+rVV10": {"on_each_member's_sign": {"agree": 2, "disagree": 0, "too_close_to_tell": 2}, "on_each_pair's_order": {"agree": 5, "disagree": 0, "too_close_to_tell": 1}, "mean_difference": 0.0095, "mean_absolute_difference_as_percent_of_the_mean_size": 10.7, "mean_absolute_difference_in_changes_between_members_as_percent_of_their_mean_size": 10.2}}}, {"quantity": "the segregation energy from the second to the top layer, in eV for each atom of the first-named dopant", "methods_and_checks": ["Single points, in VASP unless another code is named, on r²SCAN+rVV10 structures that the learned potential PET-MAD searched, at 0 K with static nuclei. One-shot HSE06 is HSE06's energy and levels on r²SCAN+rVV10's orbitals, without self-consistency. Each member is in the lowest form that was found to keep its phase and its dopants' depth, and their sites in those needn't be alike. r²SCAN+rVV10's segregation energies, against 4 estimated from annealed surfaces (Y in ZrO2 and Al2O3, Ca in MgO and Mg in Al2O3): 143% off on average (our mark is 50%), and 3 are too large in size; 4 of 4 have the right sign. This missed our marks. Their trends across dopants, and the solution energies, are unchecked. A search with twice the effort, from another seed, found a lower form, by over 0.05 eV a cell, in 3 of 35 of the dopants' depths that keep their phase. The largest gain was 1.05 eV a cell, or 70% of their mean solution energy."], "members": [{"member": "1 Al for Ga", "r²SCAN+rVV10": -0.105, "r²SCAN": -0.093, "PBEsol": -0.079, "LDA": -0.096, "one-shot HSE06": -0.079}, {"member": "1 In for Ga", "r²SCAN+rVV10": -0.168, "r²SCAN": -0.162, "PBEsol": -0.122, "LDA": -0.09, "one-shot HSE06": -0.096}, {"member": "1 Sc for Ga", "r²SCAN+rVV10": -0.378, "r²SCAN": -0.349, "PBEsol": -0.303, "LDA": -0.282, "one-shot HSE06": -0.274}, {"member": "1 Y for Ga", "r²SCAN+rVV10": -1.012, "r²SCAN": -0.978, "PBEsol": -0.847, "LDA": -0.809, "one-shot HSE06": -0.915}], "agreement": {"margin": 0.03, "all methods": {"on_each_member's_sign": {"agree": 4, "disagree": 0}, "on_each_pair's_order": {"agree": 5, "disagree": 0, "too_close_to_tell": 1}}, "r²SCAN against r²SCAN+rVV10": {"on_each_member's_sign": {"agree": 4, "disagree": 0}, "on_each_pair's_order": {"agree": 6, "disagree": 0}, "mean_difference": 0.0203, "mean_absolute_difference_as_percent_of_the_mean_size": 4.9, "mean_absolute_difference_in_changes_between_members_as_percent_of_their_mean_size": 3.4}, "PBEsol against r²SCAN+rVV10": {"on_each_member's_sign": {"agree": 4, "disagree": 0}, "on_each_pair's_order": {"agree": 6, "disagree": 0}, "mean_difference": 0.078, "mean_absolute_difference_as_percent_of_the_mean_size": 18.8, "mean_absolute_difference_in_changes_between_members_as_percent_of_their_mean_size": 15.2}, "LDA against r²SCAN+rVV10": {"on_each_member's_sign": {"agree": 4, "disagree": 0}, "on_each_pair's_order": {"agree": 5, "disagree": 0, "too_close_to_tell": 1}, "mean_difference": 0.0965, "mean_absolute_difference_as_percent_of_the_mean_size": 23.2, "mean_absolute_difference_in_changes_between_members_as_percent_of_their_mean_size": 20.5}, "one-shot HSE06 against r²SCAN+rVV10": {"on_each_member's_sign": {"agree": 4, "disagree": 0}, "on_each_pair's_order": {"agree": 5, "disagree": 0, "too_close_to_tell": 1}, "mean_difference": 0.0747, "mean_absolute_difference_as_percent_of_the_mean_size": 18.0, "mean_absolute_difference_in_changes_between_members_as_percent_of_their_mean_size": 8.8}}}, {"quantity": "the solution energy in the middle, against the dopants' and the host's own compounds, in eV for each atom of the first-named dopant", "methods_and_checks": ["Single points, in VASP unless another code is named, on r²SCAN+rVV10 structures that the learned potential PET-MAD searched, at 0 K with static nuclei. One-shot HSE06 is HSE06's energy and levels on r²SCAN+rVV10's orbitals, without self-consistency. Each member is in the lowest form that was found to keep its phase and its dopants' depth, and their sites in those needn't be alike. r²SCAN+rVV10's segregation energies, against 4 estimated from annealed surfaces (Y in ZrO2 and Al2O3, Ca in MgO and Mg in Al2O3): 143% off on average (our mark is 50%), and 3 are too large in size; 4 of 4 have the right sign. This missed our marks. Their trends across dopants, and the solution energies, are unchecked. A search with twice the effort, from another seed, found a lower form, by over 0.05 eV a cell, in 3 of 35 of the dopants' depths that keep their phase. The largest gain was 1.05 eV a cell, or 70% of their mean solution energy."], "members": [{"member": "1 Al for Ga", "r²SCAN+rVV10": 0.036, "r²SCAN": 0.027, "PBEsol": 0.037, "LDA": 0.061, "one-shot HSE06": 0.036}, {"member": "1 In for Ga", "r²SCAN+rVV10": 0.35, "r²SCAN": 0.381, "PBEsol": 0.329, "LDA": 0.243, "one-shot HSE06": 0.36}, {"member": "1 Sc for Ga", "r²SCAN+rVV10": 1.076, "r²SCAN": 1.017, "PBEsol": 1.078, "LDA": 1.115, "one-shot HSE06": 1.005}, {"member": "1 Y for Ga", "r²SCAN+rVV10": 1.484, "r²SCAN": 1.449, "PBEsol": 1.394, "LDA": 1.362, "one-shot HSE06": 1.418}], "agreement": {"margin": 0.03, "all methods": {"on_each_member's_sign": {"agree": 3, "disagree": 0, "too_close_to_tell": 1}, "on_each_pair's_order": {"agree": 6, "disagree": 0}}, "r²SCAN against r²SCAN+rVV10": {"on_each_member's_sign": {"agree": 3, "disagree": 0, "too_close_to_tell": 1}, "on_each_pair's_order": {"agree": 6, "disagree": 0}, "mean_difference": -0.018, "mean_absolute_difference_as_percent_of_the_mean_size": 4.5, "mean_absolute_difference_in_changes_between_members_as_percent_of_their_mean_size": 5.8}, "PBEsol against r²SCAN+rVV10": {"on_each_member's_sign": {"agree": 4, "disagree": 0}, "on_each_pair's_order": {"agree": 6, "disagree": 0}, "mean_difference": -0.027, "mean_absolute_difference_as_percent_of_the_mean_size": 3.9, "mean_absolute_difference_in_changes_between_members_as_percent_of_their_mean_size": 5.9}, "LDA against r²SCAN+rVV10": {"on_each_member's_sign": {"agree": 4, "disagree": 0}, "on_each_pair's_order": {"agree": 6, "disagree": 0}, "mean_difference": -0.0412, "mean_absolute_difference_as_percent_of_the_mean_size": 9.9, "mean_absolute_difference_in_changes_between_members_as_percent_of_their_mean_size": 12.1}, "one-shot HSE06 against r²SCAN+rVV10": {"on_each_member's_sign": {"agree": 4, "disagree": 0}, "on_each_pair's_order": {"agree": 6, "disagree": 0}, "mean_difference": -0.0318, "mean_absolute_difference_as_percent_of_the_mean_size": 5.0, "mean_absolute_difference_in_changes_between_members_as_percent_of_their_mean_size": 6.1}}}, {"quantity": "the solution energy in the top layer, against the dopants' and the host's own compounds, in eV for each atom of the first-named dopant", "methods_and_checks": ["Single points, in VASP unless another code is named, on r²SCAN+rVV10 structures that the learned potential PET-MAD searched, at 0 K with static nuclei. One-shot HSE06 is HSE06's energy and levels on r²SCAN+rVV10's orbitals, without self-consistency. Each member is in the lowest form that was found to keep its phase and its dopants' depth, and their sites in those needn't be alike. r²SCAN+rVV10's segregation energies, against 4 estimated from annealed surfaces (Y in ZrO2 and Al2O3, Ca in MgO and Mg in Al2O3): 143% off on average (our mark is 50%), and 3 are too large in size; 4 of 4 have the right sign. This missed our marks. Their trends across dopants, and the solution energies, are unchecked. A search with twice the effort, from another seed, found a lower form, by over 0.05 eV a cell, in 3 of 35 of the dopants' depths that keep their phase. The largest gain was 1.05 eV a cell, or 70% of their mean solution energy."], "members": [{"member": "1 Al for Ga", "r²SCAN+rVV10": -0.069, "r²SCAN": -0.064, "PBEsol": -0.038, "LDA": -0.034, "one-shot HSE06": -0.042}, {"member": "1 In for Ga", "r²SCAN+rVV10": 0.099, "r²SCAN": 0.135, "PBEsol": 0.122, "LDA": 0.065, "one-shot HSE06": 0.184}, {"member": "1 Sc for Ga", "r²SCAN+rVV10": 0.66, "r²SCAN": 0.634, "PBEsol": 0.744, "LDA": 0.79, "one-shot HSE06": 0.703}, {"member": "1 Y for Ga", "r²SCAN+rVV10": 0.238, "r²SCAN": 0.236, "PBEsol": 0.337, "LDA": 0.327, "one-shot HSE06": 0.293}], "agreement": {"margin": 0.03, "all methods": {"on_each_member's_sign": {"agree": 4, "disagree": 0}, "on_each_pair's_order": {"agree": 6, "disagree": 0}}, "r²SCAN against r²SCAN+rVV10": {"on_each_member's_sign": {"agree": 4, "disagree": 0}, "on_each_pair's_order": {"agree": 6, "disagree": 0}, "mean_difference": 0.00325, "mean_absolute_difference_as_percent_of_the_mean_size": 6.5, "mean_absolute_difference_in_changes_between_members_as_percent_of_their_mean_size": 8.3}, "PBEsol against r²SCAN+rVV10": {"on_each_member's_sign": {"agree": 4, "disagree": 0}, "on_each_pair's_order": {"agree": 6, "disagree": 0}, "mean_difference": 0.0592, "mean_absolute_difference_as_percent_of_the_mean_size": 22.2, "mean_absolute_difference_in_changes_between_members_as_percent_of_their_mean_size": 12.1}, "LDA against r²SCAN+rVV10": {"on_each_member's_sign": {"agree": 4, "disagree": 0}, "on_each_pair's_order": {"agree": 6, "disagree": 0}, "mean_difference": 0.055, "mean_absolute_difference_as_percent_of_the_mean_size": 27.0, "mean_absolute_difference_in_changes_between_members_as_percent_of_their_mean_size": 23.5}, "one-shot HSE06 against r²SCAN+rVV10": {"on_each_member's_sign": {"agree": 4, "disagree": 0}, "on_each_pair's_order": {"agree": 6, "disagree": 0}, "mean_difference": 0.0525, "mean_absolute_difference_as_percent_of_the_mean_size": 19.7, "mean_absolute_difference_in_changes_between_members_as_percent_of_their_mean_size": 8.0}}}, {"quantity": "the change in the top's vacuum level over the bottom's, with the dopants in the top layer, in eV", "methods_and_checks": ["Single points, in VASP unless another code is named, on r²SCAN+rVV10 structures that the learned potential PET-MAD searched, at 0 K with static nuclei. One-shot HSE06 is HSE06's energy and levels on r²SCAN+rVV10's orbitals, without self-consistency. Each member is in the lowest form that was found to keep its phase and its dopants' depth, and their sites in those needn't be alike. It hasn't been checked against measurements. A search with twice the effort, from another seed, found a lower form, by over 0.05 eV a cell, in 3 of 35 of the dopants' depths that keep their phase. The largest gain was 1.05 eV a cell, or 70% of their mean solution energy. A doped film often has several nearly tied forms, and which is lowest can change the vacuum's step by 1 eV, or as much as its whole size."], "members": [{"member": "1 Al for Ga", "r²SCAN+rVV10": -0.1, "r²SCAN": -0.09, "PBEsol": -0.09, "LDA": -0.09}, {"member": "1 In for Ga", "r²SCAN+rVV10": -0.51, "r²SCAN": -0.52, "PBEsol": -0.44, "LDA": -0.44}, {"member": "1 Sc for Ga", "r²SCAN+rVV10": -1.72, "r²SCAN": -1.73, "PBEsol": -1.65, "LDA": -1.64}, {"member": "1 Y for Ga", "r²SCAN+rVV10": -2.28, "r²SCAN": -2.31, "PBEsol": -2.17, "LDA": -2.17}], "agreement": {"margin": 0.05, "all methods": {"on_each_member's_sign": {"agree": 4, "disagree": 0}, "on_each_pair's_order": {"agree": 6, "disagree": 0}}, "r²SCAN against r²SCAN+rVV10": {"on_each_member's_sign": {"agree": 4, "disagree": 0}, "on_each_pair's_order": {"agree": 6, "disagree": 0}, "mean_difference": -0.01, "mean_absolute_difference_as_percent_of_the_mean_size": 1.3, "mean_absolute_difference_in_changes_between_members_as_percent_of_their_mean_size": 1.5}, "PBEsol against r²SCAN+rVV10": {"on_each_member's_sign": {"agree": 4, "disagree": 0}, "on_each_pair's_order": {"agree": 6, "disagree": 0}, "mean_difference": 0.065, "mean_absolute_difference_as_percent_of_the_mean_size": 5.6, "mean_absolute_difference_in_changes_between_members_as_percent_of_their_mean_size": 3.9}, "LDA against r²SCAN+rVV10": {"on_each_member's_sign": {"agree": 4, "disagree": 0}, "on_each_pair's_order": {"agree": 6, "disagree": 0}, "mean_difference": 0.0675, "mean_absolute_difference_as_percent_of_the_mean_size": 5.9, "mean_absolute_difference_in_changes_between_members_as_percent_of_their_mean_size": 4.0}}}]}